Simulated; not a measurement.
{"property": "formation energy and charge levels of a defect in a 2D semiconductor or insulator", "host": "monolayer SnSe₂ (1T)", "formula": "SnSe2", "defect": "an interstitial of Ti inside the layer", "symbol": "Ti_i", "series": ["Interstitials in monolayer SnSe₂, with what is put in changing", "Monolayers with Ti as an interstitial, with the host changing"], "method": "Plane-wave PAW DFT in our DFT code, on a free-standing monolayer that repeats only in its plane, with no symmetry and no vibrations. r²SCAN+rVV10 made 88 rough relaxations in a cell of 36 sites at one k-point, from different sites, remade bonds, random moves and net spins, and from the lowest neutral shapes among 120 relaxations in a learned potential. The search had no starts from the learned potential PET-MAD. In 3,051 other cases its starts gave a neutral form over 0.1 eV (4% of a typical gap) below the other first starts' in 1.0%, and such a form of another defect in 2.4%. That test covered only neutral states. r²SCAN+rVV10 relaxed the lowest few at each charge in the main cell of 108 sites at Γ, and HSE06, which has no dispersion here, relaxed the lowest few of those, and each charge's shape at the next. r²SCAN+rVV10 also tried HSE06's lowest. rev-vdW-DF2 relaxed only r²SCAN+rVV10's lowest, or failing that HSE06's. Each of these three functionals has its own lattice, which is held. Forces were brought under 0.025 eV/Å. The charges from −2 to +2 were tried. The screened hybrid is a single point on HSE06's structure. It is r²SCAN with a share of exact exchange that follows the sheet's calculated screening, from 10% at short range to 100% at long range. Spin–orbit coupling is only in the values that name it, which are single points with any moment along the normal. Each listed charge's lowest state in the main cell was tested by our DFT code's search for lower electronic states. A charged cell is corrected to a lone defect by our own form of the dielectric-slab correction (after Komsa and others, Phys. Rev. X 4, 031044), with r²SCAN+rVV10's static polarisabilities and the far atoms' potentials.", "lab_check_and_known_error": "This kind missed its lab check for levels, sites and ionisation energies, and passed it for the type of doping. The levels were measured by tunnelling in Mo and W dichalcogenides on substrates, while these sheets are free, and are themselves uncertain by 0.1 to 0.35 eV. With spin–orbit shifts added, HSE06's one-electron levels missed 21 measured depths by 0.30 eV on average (14% of the gap, against a mark of 10%), mostly by being shallower, and ordered 87% of clearly different pairs rightly. Its charge transition levels missed 12 by 0.29 eV (15%), the screened hybrid's by 0.27 (14%), and both ordered only 55% rightly. HSE06 had the measured type of doping in 24 of 26 cases, and the site, shape or spin in 10 of 14, some of them measured on thicker crystals, and two hosts' ionisation energies missed by 3% on average. Before doubtful measurements were set aside those were 25 of 29, 10 of 15 and, for three hosts, 6%. No formation energy was checked against a measurement. In r²SCAN+rVV10, and mostly in Mo and W dichalcogenides, a cell about twice as large moved formation energies and levels by 0.02 eV on average (under 1% of the mean energy or gap), though a shallow carrier's can move by 0.2. In that functional VASP repeated 49 formation energies to 0.02 eV on average (0.7% of their mean size), and 99 levels to under 0.01 eV (0.3% of the gap). In 59 cases from across this kind, a search with three times the starts found an HSE06 state that was over 0.1 eV lower (4% of a typical gap) at 10 of 195 charges, by up to 0.85 eV, though at none in a Mo or W dichalcogenide.", "definitions": "A defect counts as named while its guests stay near their sites and no other atom leaves its own by most of a bond. Other defects of the same atoms, such as swaps, weren't searched in full. Charge transition levels are thermodynamic, between the lowest shapes and spins found at each charge, and include the weakly screened energy of charging a sheet in vacuum. Of the band gaps, only the screened hybrid's and G₀W₀'s have that energy too, so a level just beyond another method's edge (a negative depth) can be inside a free sheet's gap. The screened hybrid's depths can be a few tenths of an eV too large, as its gap is mostly wider than G₀W₀'s and lacks spin–orbit coupling. A substrate or a dielectric would narrow the gap, and make donors and acceptors shallower. A carrier spreads over the cell if its mean weight on the outer half of the atoms is over 60% of that on all. A charge that is only such a carrier isn't counted, and a method that doesn't hold a charge has no value for its levels. A defect that is positive at mid-gap acts as a donor, and one that is negative as an acceptor, while a neutral one may still be a deep trap. There two charges are given where a level lies within 0.1 eV, and a neutral defect's spread carrier counts as given up. The screening length is 2π times the in-plane polarisability. One-electron levels are Kohn–Sham eigenvalues above that method's valence band, aligned by the far atoms with no charge correction. They're among the ten bands on either side of the last filled one, less those that spread over the cell. Without spin or spin–orbit coupling each holds two electrons. HSE06's solid reservoirs have r²SCAN+rVV10's cells, which are scaled to its own minimum unless they hold layers, chains or molecules. In a limit that is rich in one of the host's elements, the monolayer sets the other's, and no further compound is considered. A method in which the monolayer is unstable against its elements has no such limits. Heights count from the bent sheet, and nearest atoms are in Å from the defect's middle, with z along the normal. Moments are Hirshfeld's. A small v is a vacancy.", "notes": ["In HSE06 and r²SCAN+rVV10 neutral Ti_i is metastable, since the same atoms are lower as another defect, which is described at the end. No barrier between them was calculated, and no other neutral value is of that form.", "At the charge -1, HSE06 didn't hold a further electron at the defect.", "The charge +3 wasn't tried, and may be stable too."], "host_values": {"lattice_constants_Å": {"HSE06": [3.823], "r²SCAN+rVV10": [3.815], "rev-vdW-DF2": [3.848]}, "bonds_in_HSE06_Å": {"Sn–Se": [2.7]}, "band_gap_eV": {"HSE06": 1.52, "screened hybrid": 2.36, "r²SCAN+rVV10": 1.1, "rev-vdW-DF2": 0.71, "r²SCAN+rVV10 with spin–orbit coupling": 1.08, "G₀W₀ from r²SCAN, on HSE06's structure": 2.19}, "valence_band_from_the_vacuum_eV": {"HSE06": -6.58, "screened hybrid": -7.05, "r²SCAN+rVV10": -6.34, "rev-vdW-DF2": -6.17, "r²SCAN+rVV10 with spin–orbit coupling": -6.29}, "static_screening_length_in_r²SCAN+rVV10_Å": 57.8, "carriers_trapped_by_the_perfect_sheet": {"about": "In the same cells and methods, the sheet with no defect was searched for a pair of holes or of electrons that traps itself, from joined atoms and broken bonds, and in HSE06 for a single carrier, from a few distortions. A positive depth means that they are lower trapped than in the band, and a negative one that the state is metastable. No barrier to trapping was calculated, and none of this was checked against a measurement.", "states": [{"carriers": "two holes", "structure_in_HSE06": "Of the host's atoms, these have drawn together: Se–Se from 3.82 to 2.39 Å. Of the host's atoms, these have drawn apart: Se–Sn from 2.70 to 3.85 Å (×2). The sheet bends by 0.2 Å across the cell.", "transition": "(+2/0)", "above_the_valence_band_eV": {"HSE06": -0.08, "screened hybrid": 0.24, "r²SCAN+rVV10": -0.44}}]}, "formation_energy_eV_per_formula_unit": {"HSE06": -1.22, "r²SCAN+rVV10": -1.11, "rev-vdW-DF2": -0.81}}, "formation_energy_when_neutral_eV": {"caution": "Some of these results are doubtful; see the notes after them.", "from hcp Ti": {"HSE06": -1.19, "r²SCAN+rVV10": -1.03, "rev-vdW-DF2": -1.5}, "notes_on_the_results": {"caution": ["The defect overlaps its images, so this value depends on the cell's size. In r²SCAN+rVV10 it moves by +0.17 eV from Γ to the zone's boundary. At the charge 0 the same atoms were 1.1 eV lower as another defect, in HSE06, which isn't counted."]}}, "energy_released_as_the_free_neutral_atom_joins_the_sheet_eV": {"HSE06": 5.28, "r²SCAN+rVV10": 5.9, "rev-vdW-DF2": 6.9}, "charge_with_the_Fermi_level_at_mid_gap": {"HSE06": "+1 or 0", "screened hybrid": "+1 or 0", "r²SCAN+rVV10": "0", "rev-vdW-DF2": "0"}, "charges_stable_within_the_gap": {"HSE06": [2, 1, 0], "screened hybrid": [2, 1, 0]}, "charge_transition_levels": [{"transition": "(+2/+1)", "from_the_vacuum_eV": {"HSE06": -6.2, "screened hybrid": -6.3, "r²SCAN+rVV10": -6.31, "rev-vdW-DF2": -6.41, "r²SCAN+rVV10 with spin–orbit coupling": -6.3}, "above_the_valence_band_eV": {"HSE06": 0.38, "screened hybrid": 0.75, "r²SCAN+rVV10": 0.03, "rev-vdW-DF2": -0.24, "r²SCAN+rVV10 with spin–orbit coupling": 0.0}, "below_the_conduction_band_eV": {"HSE06": 1.15, "screened hybrid": 1.61, "r²SCAN+rVV10": 1.08, "rev-vdW-DF2": 0.95, "r²SCAN+rVV10 with spin–orbit coupling": 1.08}}, {"transition": "(+1/0)", "caution": "Some of these results are doubtful; see the notes after them.", "from_the_vacuum_eV": {"HSE06": -5.87, "screened hybrid": -5.91, "r²SCAN+rVV10": -5.9, "rev-vdW-DF2": -6.01, "r²SCAN+rVV10 with spin–orbit coupling": -5.88}, "above_the_valence_band_eV": {"HSE06": 0.71, "screened hybrid": 1.14, "r²SCAN+rVV10": 0.44, "rev-vdW-DF2": 0.17, "r²SCAN+rVV10 with spin–orbit coupling": 0.41}, "below_the_conduction_band_eV": {"HSE06": 0.81, "screened hybrid": 1.22, "r²SCAN+rVV10": 0.66, "rev-vdW-DF2": 0.55, "r²SCAN+rVV10 with spin–orbit coupling": 0.67}, "notes_on_the_results": {"caution": ["At the charge 0 the same atoms were 1.1 eV lower as another defect, in HSE06, which isn't counted."]}}, {"transition": "(0/-2)", "caution": "Some of these results are doubtful; see the notes after them.", "from_the_vacuum_eV": {"HSE06": -4.52, "screened hybrid": -4.55, "r²SCAN+rVV10": -4.72, "r²SCAN+rVV10 with spin–orbit coupling": -4.71}, "above_the_valence_band_eV": {"HSE06": 2.06, "screened hybrid": 2.5, "r²SCAN+rVV10": 1.62, "r²SCAN+rVV10 with spin–orbit coupling": 1.59}, "below_the_conduction_band_eV": {"HSE06": -0.54, "screened hybrid": -0.14, "r²SCAN+rVV10": -0.51, "r²SCAN+rVV10 with spin–orbit coupling": -0.51}, "notes_on_the_results": {"caution": ["The defect overlaps its images, so this value depends on the cell's size. In r²SCAN+rVV10 it moves by +0.19 eV from Γ to the zone's boundary. At the charge 0 the same atoms were 1.1 eV lower as another defect, in HSE06, which isn't counted. At the charge -2 the same atoms were 0.2 eV lower as another defect, in r²SCAN+rVV10's rough search, though against the neutral state the counted one then gained most of that in the main cell."]}}], "agreement_of_the_methods": "HSE06, r²SCAN+rVV10 and rev-vdW-DF2 agree on the sign of the formation energy from the elements, and span 0.47 eV, or 31% of the largest. HSE06, screened hybrid, r²SCAN+rVV10 and rev-vdW-DF2 agree on its charge at mid-gap, though a level lies close to there. From the vacuum, the 4 functionals' (+2/+1) levels span 0.21 eV, or 14% of HSE06's gap. From the vacuum, the 4 functionals' (+1/0) levels span 0.14 eV, or 9% of HSE06's gap. From the vacuum, the 3 functionals' (0/-2) levels span 0.20 eV, or 13% of HSE06's gap.", "states": [{"charge": 2, "method": "HSE06", "net_spin_μB": 0, "structure": "One Ti lies 1.14 Å from the sheet's middle plane, in line with a site of Se on the sheet's far side along the normal, with 4 Se at 2.40 (×2), 2.45 and 2.48 Å and 3 Sn at 2.71 and 2.93 (×2) Å. Of the host's atoms, these have drawn apart: Se–Sn from 2.70 to 3.35 Å (×2). The sheet bends by 0.1 Å across the cell.", "Bader_charges_e": ["Ti +1.58"], "one_electron_levels_in_the_gap_eV": {"HSE06": ["0.29: filled, 69% on Se, 23% on Sn, 8% on Ti"], "r²SCAN+rVV10 with spin–orbit coupling": ["0.20 (×2): filled", "0.92 (×2): empty"]}, "charge_correction_eV": 2.24, "nearest_atoms": ["Ti 0.00 0.00 -1.29", "Se -1.66 -1.62 -1.89", "Se 0.56 2.25 -1.90", "Se 2.08 -1.20 -1.79", "Se 0.30 -0.17 1.17", "Sn -2.14 1.24 -0.20", "Sn 2.41 1.13 -0.06", "Sn 0.23 -2.65 -0.05"], "next_states_found": [{"higher_by_eV": {"HSE06": 0.36}, "net_spin_μB": 2, "structure": "One Ti lies 1.07 Å from the sheet's middle plane, in line with a site of Se on the sheet's far side along the normal, with 4 Se at 2.37, 2.43 (×2) and 2.48 Å and 3 Sn at 2.80 (×2) and 2.92 Å. Of the host's atoms, these have drawn apart: Se–Sn from 2.70 to 3.23 Å and Se–Sn from 2.70 to 3.24 Å."}]}, {"charge": 1, "method": "HSE06", "net_spin_μB": 1, "structure": "One Ti lies 0.94 Å from the sheet's middle plane, in line with a site of Se on the sheet's far side along the normal, with 4 Se at 2.40, 2.43, 2.49 and 2.52 Å and 3 Sn at 2.71, 2.80 and 2.94 Å. Of the host's atoms, these have drawn apart: Se–Sn from 2.70 to 3.27 Å, Se–Sn from 2.70 to 3.28 Å and Se–Sn from 2.70 to 3.33 Å.", "largest_moments_μB": ["Se 0.21", "Se 0.16", "Sn 0.15", "Ti 0.12", "Se 0.06"], "Bader_charges_e": ["Ti +1.55"], "one_electron_levels_in_the_gap_eV": {"HSE06": ["0.39: up, filled, 67% on Se, 24% on Sn, 9% on Ti", "0.66: up, filled, 67% on Se, 23% on Sn, 10% on Ti", "0.46: down, filled, 67% on Se, 24% on Sn, 9% on Ti", "1.28: down, empty, 66% on Se, 29% on Sn, 5% on Ti"], "r²SCAN+rVV10 with spin–orbit coupling": ["0.32: filled", "0.38: filled", "0.54: filled", "0.82: empty"]}, "charge_correction_eV": 0.57, "nearest_atoms": ["Ti 0.00 0.00 -1.01", "Se -0.26 2.24 -1.85", "Se -0.13 -0.38 1.39", "Se 1.73 -1.62 -1.77", "Se -1.86 -1.51 -1.77", "Sn 2.23 1.16 -0.02", "Sn -2.29 1.14 0.11", "Sn -0.08 -2.77 -0.04"], "next_states_found": [{"higher_by_eV": {"HSE06": 0.4}, "net_spin_μB": 3, "structure": "One Ti lies 0.97 Å from the sheet's middle plane, in line with a site of Se on the sheet's far side along the normal, with 4 Se at 2.43 (×3) and 2.50 Å and 3 Sn at 2.80 Å."}]}, {"charge": 0, "method": "HSE06", "net_spin_μB": 0, "structure": "One Ti lies 0.83 Å from the sheet's middle plane, in line with a site of Se on the sheet's far side along the normal, with 4 Se at 2.45 (×2) and 2.54 (×2) Å and 3 Sn at 2.70 (×2) and 2.95 Å. Of the host's atoms, these have drawn apart: Se–Sn from 2.70 to 3.21 Å (×2) and Se–Sn from 2.70 to 3.31 Å (×2).", "Bader_charges_e": ["Ti +1.55"], "one_electron_levels_in_the_gap_eV": {"HSE06": ["0.54: filled, 64% on Se, 25% on Sn, 12% on Ti", "0.69: filled, 71% on Se, 22% on Sn, 7% on Ti"], "r²SCAN+rVV10 with spin–orbit coupling": ["0.47 (×2): filled", "0.56 (×2): filled"]}, "nearest_atoms": ["Ti 0.00 0.00 -0.84", "Se 0.00 2.21 -1.87", "Se 0.00 -0.53 1.56", "Se -1.77 -1.62 -1.68", "Se 1.77 -1.62 -1.68", "Sn 2.26 1.12 0.12", "Sn -2.26 1.12 0.12", "Sn 0.00 -2.79 0.13"], "next_states_found": [{"higher_by_eV": {"HSE06": 0.44}, "net_spin_μB": 2, "structure": "One Ti lies 0.90 Å from the sheet's middle plane, in line with a site of Se on the sheet's far side along the normal, with 4 Se at 2.45 (×2), 2.48 and 2.50 Å and 3 Sn at 2.71 and 2.81 (×2) Å. Of the host's atoms, these have drawn apart: Se–Sn from 2.70 to 3.26 Å (×2)."}]}, {"charge": -2, "method": "HSE06", "net_spin_μB": 0, "structure": "One Ti lies 0.62 Å from the sheet's middle plane, in line with a site of Se on the sheet's far side along the normal, with 4 Se at 2.43 and 2.55 (×3) Å and 3 Sn at 2.71 Å. Of the host's atoms, these have drawn apart: Se–Sn from 2.70 to 3.16 Å (×6).", "Bader_charges_e": ["Ti +1.50"], "one_electron_levels_in_the_gap_eV": {"HSE06": ["0.10: filled, 92% on Se, 7% on Sn", "0.91: filled, 61% on Se, 27% on Sn, 12% on Ti", "1.05 (×2): filled, 70% on Se, 23% on Sn, 7% on Ti"], "r²SCAN+rVV10 with spin–orbit coupling": ["0.75 (×4): filled", "0.82 (×2): filled"]}, "charge_correction_eV": 2.17, "nearest_atoms": ["Ti 0.00 0.00 -0.50", "Se 0.00 0.00 1.92", "Se 0.00 2.26 -1.67", "Se -1.96 -1.13 -1.67", "Se 1.96 -1.13 -1.67", "Sn 0.00 -2.58 0.34", "Sn 2.23 1.29 0.35", "Sn -2.23 1.29 0.35"]}], "lowest_neutral_shapes_of_the_search": [{"method": "r²SCAN+rVV10, roughly, in the small cell", "above_the_lowest_eV": 0.0, "net_spin_μB": 0, "structure": "One Ti lies 0.89 Å from the sheet's middle plane, in line with a site of Se on the sheet's far side along the normal, with 4 Se at 2.42, 2.52 (×2) and 2.55 Å and 3 Sn at 2.67 (×2) and 2.94 Å. Of the host's atoms, these have drawn apart: Se–Sn from 2.71 to 3.21 Å, Se–Sn from 2.71 to 3.25 Å, Se–Sn from 2.71 to 3.29 Å and Se–Sn from 2.71 to 3.30 Å."}, {"method": "r²SCAN+rVV10, roughly, in the small cell", "above_the_lowest_eV": 0.04, "net_spin_μB": 0, "structure": "One Ti lies 1.12 Å from the sheet's middle plane, in line with a site of Se on the sheet's far side along the normal, with 4 Se at 2.40, 2.47 (×2) and 2.84 Å and 3 Sn at 2.70 (×2) and 2.93 Å. Of the host's atoms, these have drawn apart: Se–Sn from 2.71 to 3.19 Å, Se–Sn from 2.71 to 3.22 Å, Se–Sn from 2.71 to 3.24 Å and Se–Sn from 2.71 to 3.28 Å."}, {"method": "r²SCAN+rVV10, roughly, in the small cell", "above_the_lowest_eV": 0.32, "net_spin_μB": 2, "structure": "One Ti lies 0.94 Å from the sheet's middle plane, in line with a site of Se on the sheet's far side along the normal, with 4 Se at 2.45 (×2), 2.48 and 2.58 Å and 3 Sn at 2.69 and 2.79 (×2) Å. Of the host's atoms, these have drawn apart: Se–Sn from 2.71 to 3.28 Å (×2)."}], "the_same_neutral_atoms_as_another_defect": {"lower_by_eV": {"HSE06": 1.09, "r²SCAN+rVV10": 1.08}, "method": "HSE06", "net_spin_μB": 2, "structure": "One Sn lies 1.68 Å beyond the sheet's outer plane of atoms, in line with a site of Se on the sheet's far side along the normal, with 3 Se at 2.71 (×2) and 2.74 Å. One Ti lies 0.15 Å along the normal from a site of Sn, with 6 Se at 2.63 (×4) and 2.64 (×2) Å."}, "run_times": ["r²SCAN+rVV10 single point in our DFT code (36 atoms): 18 s on 4 vCPUs (AMD EPYC).", "r²SCAN+rVV10 rough relaxations of the search, up to eight in turn, in our DFT code, 18 runs (37 atoms): 106 to 1,009 s each on 4 vCPUs (AMD EPYC 9755).", "relaxations with a learned potential, and not DFT (37 atoms): 6 s on one shared H100.", "r²SCAN+rVV10 single point in our DFT code, 6 runs (108 to 109 atoms): 45 to 197 s each on 16 vCPUs (AMD EPYC, AMD EPYC 9755, Intel Xeon 6975P-C).", "r²SCAN+rVV10 relaxation in our DFT code, 15 runs (109 atoms): 192 to 608 s each on 16 vCPUs (AMD EPYC 9755, Intel Xeon 6975P-C).", "HSE06 single point in our DFT code (108 atoms): 14 s on one H200.", "HSE06 relaxation in our DFT code, 16 runs (109 atoms): 15 to 71 s each on one H100.", "r²SCAN+rVV10 search for a lower electronic state in our DFT code, 5 runs (109 atoms): 364 to 556 s each on 16 vCPUs (AMD EPYC 9755).", "HSE06 search for a lower electronic state in our DFT code, 5 runs (109 atoms): 37 to 69 s each on one H100.", "screened hybrid single point in our DFT code (108 atoms): 36 s on one H200.", "screened hybrid single point with a search for a lower electronic state in our DFT code, 4 runs (109 atoms): 55 to 125 s each on one H100.", "rev-vdW-DF2 single point in our DFT code (108 atoms): 47 s on 16 vCPUs (AMD EPYC).", "rev-vdW-DF2 relaxation with a search for a lower electronic state in our DFT code, 4 runs (109 atoms): 148 to 583 s each on 16 vCPUs (AMD EPYC 9755).", "r²SCAN+rVV10 spin–orbit single point in our DFT code (108 atoms): 14 s on one H200.", "r²SCAN+rVV10 spin–orbit single point with a search for a lower electronic state in our DFT code, 4 runs (109 atoms): 21 to 42 s each on one H100."]}